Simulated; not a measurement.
{"formula": "C10H10BaO8S2", "space_group": "C2/c", "property": "infrared spectrum", "method": {"name": "r²SCAN+rVV10, from the harmonic vibrations at Γ and the Born charges, with the response to a field in r²SCAN", "program": "dft", "known_error": "In our tests of r²SCAN on 200 measured infrared and Raman lines of 41 crystals, half of the frequencies were within 1.6% and nine in ten within 7%, soft ones worst, but no intensity was compared with a measurement."}, "notes": ["By symmetry, the optical modes are 46Ag + 47Bg, seen in Raman spectra alone; and 45Au + 45Bu, seen in infrared spectra alone.", "Only a few kinds of bond are examined in naming a mode's motion, so it may also stretch others.", "The lines are at their harmonic, transverse frequencies. Stability away from Γ wasn't calculated. Intensities are areas, averaged over directions and for a mole of the formula as it's written. A relative one has the largest as 100, and is null where symmetry forbids the line. Brackets give the direction of the field that is absorbed. Only the main shares of the kinetic energy are given.", "Harmonic stretches of bonds to H lie several per cent above the real ones.", "The remaining notes are on the crystal's structure and ground state.", "The gap in r²SCAN+rVV10 is typically 20 to 30% too narrow, by our tests."], "structure": {"cell": {"a": 22.504, "b": 5.662, "c": 10.086, "beta": 92.76}, "sites": [["Ba", "4e", 0, 0.1536, 0.25], ["H", "8f", 0.0684, 0.1153, 0.5194], ["H", "8f", 0.0559, 0.3447, 0.5983], ["H", "8f", 0.1556, -0.0056, 0.0963], ["H", "8f", 0.1621, 0.3221, 0.3135], ["H", "8f", 0.2302, 0.2628, 0.702], ["C", "8f", 0.177, 0.3757, 0.9366], ["C", "8f", 0.1949, 0.4334, 0.3647], ["C", "8f", 0.2022, 0.0307, 0.0837], ["C", "8f", 0.2189, 0.2253, 0.0057], ["C", "8f", 0.2441, 0.1127, 0.6449], ["O", "8f", 0.0425, 0.1832, 0.5839], ["O", "8f", 0.0701, 0.4849, 0.8484], ["O", "8f", 0.0825, 0.3353, 0.0746], ["O", "8f", 0.0937, 0.0692, 0.8876], ["S", "8f", 0.0997, 0.3136, 0.9364]], "relaxed_in": "r²SCAN+rVV10", "starting_structure": "a measured one from the Crystallography Open Database"}, "values": {"infrared_active_lines": 90, "strongest_line_cm-1": 3624, "its_intensity_km_per_mol": 1920, "total_intensity_km_per_mol": 11020, "highest_polar_longitudinal_frequency_cm-1": 3638, "lines": [{"frequency_cm-1": 64, "symmetry": "Bg", "relative_intensity": null, "raman_active": true, "kinetic_energy": "Ba 59%, O 37%"}, {"frequency_cm-1": 66, "symmetry": "Bu (⊥ b)", "relative_intensity": 3, "raman_active": false, "kinetic_energy": "O 62%, C 25%"}, {"frequency_cm-1": 69, "symmetry": "Au (∥ b)", "relative_intensity": 0, "raman_active": false, "kinetic_energy": "C 41%, O 40%, S 16%", "motion": "shifts C₁₀H₆O₆S₂ groups"}, {"frequency_cm-1": 70, "symmetry": "Bg", "relative_intensity": null, "raman_active": true, "kinetic_energy": "Ba 68%, O 18%"}, {"frequency_cm-1": 75, "symmetry": "Ag", "relative_intensity": null, "raman_active": true, "kinetic_energy": "Ba 45%, O 33%"}, {"frequency_cm-1": 77, "symmetry": "Ag", "relative_intensity": null, "raman_active": true, "kinetic_energy": "O 61%, S 19%", "motion": "turns C₁₀H₆O₆S₂ groups"}, {"frequency_cm-1": 78, "symmetry": "Bu (⊥ b)", "relative_intensity": 2, "raman_active": false, "kinetic_energy": "Ba 46%, C 36%"}, {"frequency_cm-1": 82, "symmetry": "Au (∥ b)", "relative_intensity": 0, "raman_active": false, "kinetic_energy": "C 37%, O 30%, Ba 26%"}, {"frequency_cm-1": 84, "symmetry": "Bg", "relative_intensity": null, "raman_active": true, "kinetic_energy": "O 53%, S 25%, C 15%", "motion": "turns C₁₀H₆O₆S₂ groups"}, {"frequency_cm-1": 89, "symmetry": "Bu (⊥ b)", "relative_intensity": 0, "raman_active": false, "kinetic_energy": "O 47%, C 26%, S 22%", "motion": "shifts C₁₀H₆O₆S₂ groups"}, {"frequency_cm-1": 93, "symmetry": "Ag", "relative_intensity": null, "raman_active": true, "kinetic_energy": "Ba 38%, O 36%"}, {"frequency_cm-1": 95, "symmetry": "Au (∥ b)", "relative_intensity": 0, "raman_active": false, "kinetic_energy": "O 73%, C 17%", "motion": "shifts H₂O groups"}, {"frequency_cm-1": 107, "symmetry": "Au (∥ b)", "relative_intensity": 0, "raman_active": false, "kinetic_energy": "C 40%, O 36%, S 20%", "motion": "shifts C₁₀H₆O₆S₂ groups"}, {"frequency_cm-1": 111, "symmetry": "Bg", "relative_intensity": null, "raman_active": true, "kinetic_energy": "O 62%, Ba 23%"}, {"frequency_cm-1": 111, "symmetry": "Ag", "relative_intensity": null, "raman_active": true, "kinetic_energy": "O 89%", "motion": "shifts H₂O groups"}, {"frequency_cm-1": 112, "symmetry": "Bu (⊥ b)", "relative_intensity": 0, "raman_active": false, "kinetic_energy": "O 45%, C 30%, Ba 17%"}, {"frequency_cm-1": 116, "symmetry": "Bg", "relative_intensity": null, "raman_active": true, "kinetic_energy": "O 52%, Ba 20%"}, {"frequency_cm-1": 122, "symmetry": "Au (∥ b)", "relative_intensity": 4, "raman_active": false, "kinetic_energy": "O 33%, Ba 33%, C 23%"}, {"frequency_cm-1": 133, "symmetry": "Bg", "relative_intensity": null, "raman_active": true, "kinetic_energy": "C 67%, O 19%", "motion": "turns C₁₀H₆O₆S₂ groups"}, {"frequency_cm-1": 134, "symmetry": "Bu (⊥ b)", "relative_intensity": 6, "raman_active": false, "kinetic_energy": "Ba 54%, O 29%"}, {"frequency_cm-1": 139, "symmetry": "Ag", "relative_intensity": null, "raman_active": true, "kinetic_energy": "C 78%", "motion": "turns C₁₀H₆O₆S₂ groups"}, {"frequency_cm-1": 152, "symmetry": "Bg", "relative_intensity": null, "raman_active": true, "kinetic_energy": "O 75%, C 16%", "motion": "bends C₁₀H₆O₆S₂ groups"}, {"frequency_cm-1": 153, "symmetry": "Au (∥ b)", "relative_intensity": 0, "raman_active": false, "kinetic_energy": "O 84%", "motion": "bends C₁₀H₆O₆S₂ groups"}, {"frequency_cm-1": 154, "symmetry": "Bu (⊥ b)", "relative_intensity": 0, "raman_active": false, "kinetic_energy": "O 90%", "motion": "bends C₁₀H₆O₆S₂ groups"}, {"frequency_cm-1": 155, "symmetry": "Ag", "relative_intensity": null, "raman_active": true, "kinetic_energy": "O 72%, C 22%", "motion": "bends C₁₀H₆O₆S₂ groups"}, {"frequency_cm-1": 158, "symmetry": "Au (∥ b)", "relative_intensity": 1, "raman_active": false, "kinetic_energy": "O 69%, C 23%", "motion": "bends C₁₀H₆O₆S₂ groups"}, {"frequency_cm-1": 162, "symmetry": "Ag", "relative_intensity": null, "raman_active": true, "kinetic_energy": "O 53%, C 35%", "motion": "bends C₁₀H₆O₆S₂ groups"}, {"frequency_cm-1": 163, "symmetry": "Bu (⊥ b)", "relative_intensity": 1, "raman_active": false, "kinetic_energy": "O 53%, C 33%", "motion": "bends C₁₀H₆O₆S₂ groups"}, {"frequency_cm-1": 167, "symmetry": "Bg", "relative_intensity": null, "raman_active": true, "kinetic_energy": "O 45%, C 42%", "motion": "bends C₁₀H₆O₆S₂ groups"}, {"frequency_cm-1": 181, "symmetry": "Au (∥ b)", "relative_intensity": 0, "raman_active": false, "kinetic_energy": "C 74%, H 17%", "motion": "bends C₁₀H₆O₆S₂ groups"}, {"frequency_cm-1": 195, "symmetry": "Bu (⊥ b)", "relative_intensity": 0, "raman_active": false, "kinetic_energy": "C 69%, H 16%", "motion": "bends C₁₀H₆O₆S₂ groups"}, {"frequency_cm-1": 200, "symmetry": "Bg", "relative_intensity": null, "raman_active": true, "kinetic_energy": "O 57%, C 18%, S 16%", "motion": "bends C₁₀H₆O₆S₂ groups"}, {"frequency_cm-1": 201, "symmetry": "Ag", "relative_intensity": null, "raman_active": true, "kinetic_energy": "O 66%, S 16%, C 15%", "motion": "bends C₁₀H₆O₆S₂ groups"}, {"frequency_cm-1": 214, "symmetry": "Ag", "relative_intensity": null, "raman_active": true, "kinetic_energy": "O 77%", "motion": "shifts H₂O groups"}, {"frequency_cm-1": 215, "symmetry": "Bu (⊥ b)", "relative_intensity": 0, "raman_active": false, "kinetic_energy": "O 75%", "motion": "shifts H₂O groups"}, {"frequency_cm-1": 218, "symmetry": "Bg", "relative_intensity": null, "raman_active": true, "kinetic_energy": "O 81%", "motion": "shifts H₂O groups"}, {"frequency_cm-1": 220, "symmetry": "Au (∥ b)", "relative_intensity": 1, "raman_active": false, "kinetic_energy": "O 83%", "motion": "shifts H₂O groups"}, {"frequency_cm-1": 235, "symmetry": "Au (∥ b)", "relative_intensity": 0, "raman_active": false, "kinetic_energy": "C 50%, O 33%", "motion": "bends C₁₀H₆O₆S₂ groups"}, {"frequency_cm-1": 235, "symmetry": "Bu (⊥ b)", "relative_intensity": 0, "raman_active": false, "kinetic_energy": "C 47%, O 38%", "motion": "bends C₁₀H₆O₆S₂ groups"}, {"frequency_cm-1": 260, "symmetry": "Bg", "relative_intensity": null, "raman_active": true, "kinetic_energy": "O 81%", "motion": "shifts H₂O groups"}, {"frequency_cm-1": 261, "symmetry": "Ag", "relative_intensity": null, "raman_active": true, "kinetic_energy": "O 87%", "motion": "shifts H₂O groups"}, {"frequency_cm-1": 263, "symmetry": "Bu (⊥ b)", "relative_intensity": 0, "raman_active": false, "kinetic_energy": "O 86%", "motion": "shifts H₂O groups"}, {"frequency_cm-1": 269, "symmetry": "Au (∥ b)", "relative_intensity": 0, "raman_active": false, "kinetic_energy": "O 84%", "motion": "shifts H₂O groups"}, {"frequency_cm-1": 279, "symmetry": "Bg", "relative_intensity": null, "raman_active": true, "kinetic_energy": "O 64%, C 19%", "motion": "bends C₁₀H₆O₆S₂ groups"}, {"frequency_cm-1": 282, "symmetry": "Ag", "relative_intensity": null, "raman_active": true, "kinetic_energy": "O 63%, C 19%", "motion": "bends C₁₀H₆O₆S₂ groups"}, {"frequency_cm-1": 314, "symmetry": "Ag", "relative_intensity": null, "raman_active": true, "kinetic_energy": "O 52%, C 32%", "motion": "bends C₁₀H₆O₆S₂ groups"}, {"frequency_cm-1": 314, "symmetry": "Bg", "relative_intensity": null, "raman_active": true, "kinetic_energy": "O 52%, C 31%", "motion": "bends C₁₀H₆O₆S₂ groups"}, {"frequency_cm-1": 319, "symmetry": "Bu (⊥ b)", "relative_intensity": 0, "raman_active": false, "kinetic_energy": "O 62%, C 24%", "motion": "bends C₁₀H₆O₆S₂ groups"}, {"frequency_cm-1": 320, "symmetry": "Au (∥ b)", "relative_intensity": 0, "raman_active": false, "kinetic_energy": "O 63%, C 23%", "motion": "bends C₁₀H₆O₆S₂ groups"}, {"frequency_cm-1": 338, "symmetry": "Bu (⊥ b)", "relative_intensity": 2, "raman_active": false, "kinetic_energy": "C 47%, O 38%", "motion": "bends C₁₀H₆O₆S₂ groups"}, {"frequency_cm-1": 341, "symmetry": "Au (∥ b)", "relative_intensity": 0, "raman_active": false, "kinetic_energy": "C 49%, O 37%", "motion": "bends C₁₀H₆O₆S₂ groups"}, {"frequency_cm-1": 349, "symmetry": "Bg", "relative_intensity": null, "raman_active": true, "kinetic_energy": "O 55%, C 31%", "motion": "bends C₁₀H₆O₆S₂ groups"}, {"frequency_cm-1": 351, "symmetry": "Ag", "relative_intensity": null, "raman_active": true, "kinetic_energy": "O 53%, C 32%", "motion": "bends C₁₀H₆O₆S₂ groups"}, {"frequency_cm-1": 357, "symmetry": "Bu (⊥ b)", "relative_intensity": 0, "raman_active": false, "kinetic_energy": "O 51%, C 38%", "motion": "bends C₁₀H₆O₆S₂ groups"}, {"frequency_cm-1": 358, "symmetry": "Au (∥ b)", "relative_intensity": 1, "raman_active": false, "kinetic_energy": "O 54%, C 34%", "motion": "bends C₁₀H₆O₆S₂ groups"}, {"frequency_cm-1": 458, "symmetry": "Ag", "relative_intensity": null, "raman_active": true, "kinetic_energy": "O 46%, C 28%, H 19%", "motion": "bends C₁₀H₆O₆S₂ groups"}, {"frequency_cm-1": 463, "symmetry": "Bg", "relative_intensity": null, "raman_active": true, "kinetic_energy": "C 74%, H 23%", "motion": "bends C₁₀H₆O₆S₂ groups"}, {"frequency_cm-1": 464, "symmetry": "Ag", "relative_intensity": null, "raman_active": true, "kinetic_energy": "C 75%, H 24%", "motion": "bends C₁₀H₆O₆S₂ groups"}, {"frequency_cm-1": 466, "symmetry": "Au (∥ b)", "relative_intensity": 5, "raman_active": false, "kinetic_energy": "C 46%, O 41%", "motion": "bends C₁₀H₆O₆S₂ groups"}, {"frequency_cm-1": 466, "symmetry": "Bu (⊥ b)", "relative_intensity": 2, "raman_active": false, "kinetic_energy": "C 48%, O 40%", "motion": "bends C₁₀H₆O₆S₂ groups"}, {"frequency_cm-1": 476, "symmetry": "Bg", "relative_intensity": null, "raman_active": true, "kinetic_energy": "O 48%, C 39%", "motion": "bends C₁₀H₆O₆S₂ groups"}, {"frequency_cm-1": 482, "symmetry": "Bu (⊥ b)", "relative_intensity": 23, "raman_active": false, "kinetic_energy": "H 46%, O 36%"}, {"frequency_cm-1": 504, "symmetry": "Bg", "relative_intensity": null, "raman_active": true, "kinetic_energy": "O 45%, C 26%, H 20%", "motion": "bends C₁₀H₆O₆S₂ groups"}, {"frequency_cm-1": 504, "symmetry": "Ag", "relative_intensity": null, "raman_active": true, "kinetic_energy": "O 44%, C 27%, H 20%", "motion": "bends C₁₀H₆O₆S₂ groups"}, {"frequency_cm-1": 513, "symmetry": "Au (∥ b)", "relative_intensity": 15, "raman_active": false, "kinetic_energy": "H 83%", "motion": "turns H₂O groups"}, {"frequency_cm-1": 513, "symmetry": "Bu (⊥ b)", "relative_intensity": 15, "raman_active": false, "kinetic_energy": "H 83%", "motion": "turns H₂O groups"}, {"frequency_cm-1": 520, "symmetry": "Au (∥ b)", "relative_intensity": 0, "raman_active": false, "kinetic_energy": "O 61%", "motion": "bends C₁₀H₆O₆S₂ groups"}, {"frequency_cm-1": 529, "symmetry": "Bg", "relative_intensity": null, "raman_active": true, "kinetic_energy": "H 48%, C 35%"}, {"frequency_cm-1": 529, "symmetry": "Ag", "relative_intensity": null, "raman_active": true, "kinetic_energy": "C 44%, H 44%", "motion": "bends C₁₀H₆O₆S₂ groups"}, {"frequency_cm-1": 535, "symmetry": "Au (∥ b)", "relative_intensity": 0, "raman_active": false, "kinetic_energy": "H 54%, O 22%"}, {"frequency_cm-1": 544, "symmetry": "Ag", "relative_intensity": null, "raman_active": true, "kinetic_energy": "C 65%, H 19%", "motion": "bends C₁₀H₆O₆S₂ groups"}, {"frequency_cm-1": 550, "symmetry": "Bg", "relative_intensity": null, "raman_active": true, "kinetic_energy": "C 50%, H 35%", "motion": "bends C₁₀H₆O₆S₂ groups"}, {"frequency_cm-1": 551, "symmetry": "Bg", "relative_intensity": null, "raman_active": true, "kinetic_energy": "C 48%, H 36%", "motion": "bends C₁₀H₆O₆S₂ groups"}, {"frequency_cm-1": 553, "symmetry": "Ag", "relative_intensity": null, "raman_active": true, "kinetic_energy": "H 48%, C 42%"}, {"frequency_cm-1": 555, "symmetry": "Bu (⊥ b)", "relative_intensity": 7, "raman_active": false, "kinetic_energy": "H 49%, O 32%"}, {"frequency_cm-1": 567, "symmetry": "Bu (⊥ b)", "relative_intensity": 1, "raman_active": false, "kinetic_energy": "O 48%, C 26%, S 17%", "motion": "bends C₁₀H₆O₆S₂ groups"}, {"frequency_cm-1": 576, "symmetry": "Au (∥ b)", "relative_intensity": 0, "raman_active": false, "kinetic_energy": "O 46%, H 19%, C 19%", "motion": "bends C₁₀H₆O₆S₂ groups"}, {"frequency_cm-1": 582, "symmetry": "Bg", "relative_intensity": null, "raman_active": true, "kinetic_energy": "O 41%, C 34%", "motion": "bends C₁₀H₆O₆S₂ groups"}, {"frequency_cm-1": 585, "symmetry": "Ag", "relative_intensity": null, "raman_active": true, "kinetic_energy": "O 38%, C 31%, H 20%", "motion": "bends C₁₀H₆O₆S₂ groups"}, {"frequency_cm-1": 589, "symmetry": "Au (∥ b)", "relative_intensity": 0, "raman_active": false, "kinetic_energy": "C 64%, H 24%", "motion": "bends C₁₀H₆O₆S₂ groups"}, {"frequency_cm-1": 590, "symmetry": "Bu (⊥ b)", "relative_intensity": 3, "raman_active": false, "kinetic_energy": "C 61%, H 24%", "motion": "bends C₁₀H₆O₆S₂ groups"}, {"frequency_cm-1": 597, "symmetry": "Ag", "relative_intensity": null, "raman_active": true, "kinetic_energy": "H 38%, O 33%, C 19%"}, {"frequency_cm-1": 604, "symmetry": "Bg", "relative_intensity": null, "raman_active": true, "kinetic_energy": "H 43%, O 26%, C 24%"}, {"frequency_cm-1": 608, "symmetry": "Bu (⊥ b)", "relative_intensity": 21, "raman_active": false, "kinetic_energy": "O 34%, S 32%, C 21%", "motion": "bends C₁₀H₆O₆S₂ groups"}, {"frequency_cm-1": 624, "symmetry": "Au (∥ b)", "relative_intensity": 0, "raman_active": false, "kinetic_energy": "H 32%, O 26%, S 23%", "motion": "bends C₁₀H₆O₆S₂ groups"}, {"frequency_cm-1": 658, "symmetry": "Bg", "relative_intensity": null, "raman_active": true, "kinetic_energy": "S 36%, O 33%, H 16%"}, {"frequency_cm-1": 662, "symmetry": "Ag", "relative_intensity": null, "raman_active": true, "kinetic_energy": "O 41%, S 40%", "motion": "bends C₁₀H₆O₆S₂ groups"}, {"frequency_cm-1": 671, "symmetry": "Bu (⊥ b)", "relative_intensity": 1, "raman_active": false, "kinetic_energy": "C 80%", "motion": "bends C₁₀H₆O₆S₂ groups"}, {"frequency_cm-1": 672, "symmetry": "Au (∥ b)", "relative_intensity": 0, "raman_active": false, "kinetic_energy": "C 79%", "motion": "bends C₁₀H₆O₆S₂ groups"}, {"frequency_cm-1": 710, "symmetry": "Bg", "relative_intensity": null, "raman_active": true, "kinetic_energy": "H 92%", "motion": "turns H₂O groups"}, {"frequency_cm-1": 713, "symmetry": "Ag", "relative_intensity": null, "raman_active": true, "kinetic_energy": "H 92%", "motion": "turns H₂O groups"}, {"frequency_cm-1": 714, "symmetry": "Bu (⊥ b)", "relative_intensity": 13, "raman_active": false, "kinetic_energy": "H 90%", "motion": "turns H₂O groups"}, {"frequency_cm-1": 716, "symmetry": "Au (∥ b)", "relative_intensity": 2, "raman_active": false, "kinetic_energy": "H 88%", "motion": "turns H₂O groups"}, {"frequency_cm-1": 751, "symmetry": "Ag", "relative_intensity": null, "raman_active": true, "kinetic_energy": "H 67%, C 33%", "motion": "bends C₁₀H₆O₆S₂ groups"}, {"frequency_cm-1": 758, "symmetry": "Bg", "relative_intensity": null, "raman_active": true, "kinetic_energy": "H 62%, C 38%", "motion": "bends C₁₀H₆O₆S₂ groups"}, {"frequency_cm-1": 774, "symmetry": "Bu (⊥ b)", "relative_intensity": 4, "raman_active": false, "kinetic_energy": "C 71%"}, {"frequency_cm-1": 774, "symmetry": "Au (∥ b)", "relative_intensity": 0, "raman_active": false, "kinetic_energy": "C 70%"}, {"frequency_cm-1": 803, "symmetry": "Au (∥ b)", "relative_intensity": 2, "raman_active": false, "kinetic_energy": "H 71%, C 28%", "motion": "bends C₁₀H₆O₆S₂ groups"}, {"frequency_cm-1": 806, "symmetry": "Bu (⊥ b)", "relative_intensity": 0, "raman_active": false, "kinetic_energy": "C 75%, H 22%", "motion": "bends C₁₀H₆O₆S₂ groups"}, {"frequency_cm-1": 809, "symmetry": "Au (∥ b)", "relative_intensity": 0, "raman_active": false, "kinetic_energy": "C 82%, H 15%", "motion": "bends C₁₀H₆O₆S₂ groups"}, {"frequency_cm-1": 811, "symmetry": "Bu (⊥ b)", "relative_intensity": 5, "raman_active": false, "kinetic_energy": "H 64%, C 36%", "motion": "bends C₁₀H₆O₆S₂ groups"}, {"frequency_cm-1": 836, "symmetry": "Ag", "relative_intensity": null, "raman_active": true, "kinetic_energy": "C 77%, H 22%", "motion": "bends C₁₀H₆O₆S₂ groups"}, {"frequency_cm-1": 840, "symmetry": "Bg", "relative_intensity": null, "raman_active": true, "kinetic_energy": "C 73%, H 26%", "motion": "bends C₁₀H₆O₆S₂ groups"}, {"frequency_cm-1": 846, "symmetry": "Bg", "relative_intensity": null, "raman_active": true, "kinetic_energy": "C 81%, H 15%", "motion": "stretches C–C"}, {"frequency_cm-1": 846, "symmetry": "Ag", "relative_intensity": null, "raman_active": true, "kinetic_energy": "C 81%, H 15%", "motion": "stretches C–C"}, {"frequency_cm-1": 939, "symmetry": "Ag", "relative_intensity": null, "raman_active": true, "kinetic_energy": "H 71%, C 29%", "motion": "bends C₁₀H₆O₆S₂ groups"}, {"frequency_cm-1": 942, "symmetry": "Bg", "relative_intensity": null, "raman_active": true, "kinetic_energy": "H 71%, C 29%", "motion": "bends C₁₀H₆O₆S₂ groups"}, {"frequency_cm-1": 942, "symmetry": "Au (∥ b)", "relative_intensity": 0, "raman_active": false, "kinetic_energy": "H 70%, C 29%", "motion": "bends C₁₀H₆O₆S₂ groups"}, {"frequency_cm-1": 943, "symmetry": "Bu (⊥ b)", "relative_intensity": 0, "raman_active": false, "kinetic_energy": "H 70%, C 29%", "motion": "bends C₁₀H₆O₆S₂ groups"}, {"frequency_cm-1": 1001, "symmetry": "Bg", "relative_intensity": null, "raman_active": true, "kinetic_energy": "C 36%, H 35%, O 28%", "motion": "bends C₁₀H₆O₆S₂ groups"}, {"frequency_cm-1": 1003, "symmetry": "Ag", "relative_intensity": null, "raman_active": true, "kinetic_energy": "H 72%, C 27%", "motion": "bends C₁₀H₆O₆S₂ groups"}, {"frequency_cm-1": 1004, "symmetry": "Au (∥ b)", "relative_intensity": 0, "raman_active": false, "kinetic_energy": "H 74%, C 26%", "motion": "bends C₁₀H₆O₆S₂ groups"}, {"frequency_cm-1": 1004, "symmetry": "Bu (⊥ b)", "relative_intensity": 0, "raman_active": false, "kinetic_energy": "H 74%, C 26%", "motion": "bends C₁₀H₆O₆S₂ groups"}, {"frequency_cm-1": 1006, "symmetry": "Ag", "relative_intensity": null, "raman_active": true, "kinetic_energy": "C 54%, O 38%"}, {"frequency_cm-1": 1007, "symmetry": "Bg", "relative_intensity": null, "raman_active": true, "kinetic_energy": "H 42%, C 37%, O 20%", "motion": "bends C₁₀H₆O₆S₂ groups"}, {"frequency_cm-1": 1030, "symmetry": "Au (∥ b)", "relative_intensity": 3, "raman_active": false, "kinetic_energy": "O 81%", "motion": "stretches S–O symmetrically"}, {"frequency_cm-1": 1031, "symmetry": "Bu (⊥ b)", "relative_intensity": 50, "raman_active": false, "kinetic_energy": "O 81%, S 15%", "motion": "stretches S–O symmetrically"}, {"frequency_cm-1": 1071, "symmetry": "Bg", "relative_intensity": null, "raman_active": true, "kinetic_energy": "C 42%, O 35%, S 15%"}, {"frequency_cm-1": 1084, "symmetry": "Bu (⊥ b)", "relative_intensity": 1, "raman_active": false, "kinetic_energy": "C 67%, H 32%", "motion": "stretches C–C"}, {"frequency_cm-1": 1087, "symmetry": "Au (∥ b)", "relative_intensity": 0, "raman_active": false, "kinetic_energy": "C 68%, H 30%", "motion": "stretches C–C"}, {"frequency_cm-1": 1087, "symmetry": "Ag", "relative_intensity": null, "raman_active": true, "kinetic_energy": "O 44%, C 34%, S 19%", "motion": "stretches S–O"}, {"frequency_cm-1": 1112, "symmetry": "Bg", "relative_intensity": null, "raman_active": true, "kinetic_energy": "C 54%, H 43%"}, {"frequency_cm-1": 1114, "symmetry": "Ag", "relative_intensity": null, "raman_active": true, "kinetic_energy": "C 54%, H 45%", "motion": "stretches C–C"}, {"frequency_cm-1": 1156, "symmetry": "Bu (⊥ b)", "relative_intensity": 37, "raman_active": false, "kinetic_energy": "O 56%, S 43%", "motion": "stretches S–O antisymmetrically"}, {"frequency_cm-1": 1159, "symmetry": "Ag", "relative_intensity": null, "raman_active": true, "kinetic_energy": "O 55%, S 43%", "motion": "stretches S–O antisymmetrically"}, {"frequency_cm-1": 1161, "symmetry": "Bg", "relative_intensity": null, "raman_active": true, "kinetic_energy": "O 55%, S 43%", "motion": "stretches S–O antisymmetrically"}, {"frequency_cm-1": 1165, "symmetry": "Au (∥ b)", "relative_intensity": 72, "raman_active": false, "kinetic_energy": "O 53%, S 40%", "motion": "stretches S–O antisymmetrically"}, {"frequency_cm-1": 1184, "symmetry": "Bu (⊥ b)", "relative_intensity": 6, "raman_active": false, "kinetic_energy": "H 46%, C 38%"}, {"frequency_cm-1": 1184, "symmetry": "Au (∥ b)", "relative_intensity": 1, "raman_active": false, "kinetic_energy": "H 51%, C 39%", "motion": "bends C₁₀H₆O₆S₂ groups"}, {"frequency_cm-1": 1188, "symmetry": "Ag", "relative_intensity": null, "raman_active": true, "kinetic_energy": "H 80%, C 16%", "motion": "bends C₁₀H₆O₆S₂ groups"}, {"frequency_cm-1": 1195, "symmetry": "Bg", "relative_intensity": null, "raman_active": true, "kinetic_energy": "H 83%", "motion": "bends C₁₀H₆O₆S₂ groups"}, {"frequency_cm-1": 1209, "symmetry": "Bu (⊥ b)", "relative_intensity": 22, "raman_active": false, "kinetic_energy": "O 30%, H 30%, S 24%"}, {"frequency_cm-1": 1209, "symmetry": "Ag", "relative_intensity": null, "raman_active": true, "kinetic_energy": "O 33%, S 27%, C 21%", "motion": "stretches S–O antisymmetrically"}, {"frequency_cm-1": 1213, "symmetry": "Au (∥ b)", "relative_intensity": 2, "raman_active": false, "kinetic_energy": "H 52%, C 40%"}, {"frequency_cm-1": 1214, "symmetry": "Bg", "relative_intensity": null, "raman_active": true, "kinetic_energy": "C 31%, H 29%, O 22%"}, {"frequency_cm-1": 1225, "symmetry": "Bu (⊥ b)", "relative_intensity": 16, "raman_active": false, "kinetic_energy": "H 37%, C 35%, O 16%"}, {"frequency_cm-1": 1231, "symmetry": "Bg", "relative_intensity": null, "raman_active": true, "kinetic_energy": "O 32%, S 25%, H 24%", "motion": "stretches S–O antisymmetrically"}, {"frequency_cm-1": 1232, "symmetry": "Ag", "relative_intensity": null, "raman_active": true, "kinetic_energy": "H 37%, C 27%, O 20%"}, {"frequency_cm-1": 1249, "symmetry": "Au (∥ b)", "relative_intensity": 6, "raman_active": false, "kinetic_energy": "O 41%, S 30%, C 16%", "motion": "stretches S–O antisymmetrically"}, {"frequency_cm-1": 1264, "symmetry": "Bu (⊥ b)", "relative_intensity": 0, "raman_active": false, "kinetic_energy": "C 53%, H 43%"}, {"frequency_cm-1": 1266, "symmetry": "Au (∥ b)", "relative_intensity": 2, "raman_active": false, "kinetic_energy": "C 44%, H 38%"}, {"frequency_cm-1": 1369, "symmetry": "Bu (⊥ b)", "relative_intensity": 0, "raman_active": false, "kinetic_energy": "C 72%, H 27%", "motion": "stretches C–C antisymmetrically"}, {"frequency_cm-1": 1371, "symmetry": "Au (∥ b)", "relative_intensity": 0, "raman_active": false, "kinetic_energy": "C 73%, H 27%", "motion": "stretches C–C antisymmetrically"}, {"frequency_cm-1": 1378, "symmetry": "Bg", "relative_intensity": null, "raman_active": true, "kinetic_energy": "C 91%", "motion": "stretches C–C antisymmetrically"}, {"frequency_cm-1": 1378, "symmetry": "Ag", "relative_intensity": null, "raman_active": true, "kinetic_energy": "C 91%", "motion": "stretches C–C antisymmetrically"}, {"frequency_cm-1": 1424, "symmetry": "Au (∥ b)", "relative_intensity": 0, "raman_active": false, "kinetic_energy": "C 66%, H 34%", "motion": "stretches C–C antisymmetrically"}, {"frequency_cm-1": 1426, "symmetry": "Bu (⊥ b)", "relative_intensity": 0, "raman_active": false, "kinetic_energy": "C 66%, H 34%", "motion": "stretches C–C antisymmetrically"}, {"frequency_cm-1": 1427, "symmetry": "Ag", "relative_intensity": null, "raman_active": true, "kinetic_energy": "C 68%, H 31%", "motion": "stretches C–C"}, {"frequency_cm-1": 1431, "symmetry": "Bg", "relative_intensity": null, "raman_active": true, "kinetic_energy": "C 69%, H 31%", "motion": "stretches C–C"}, {"frequency_cm-1": 1481, "symmetry": "Bg", "relative_intensity": null, "raman_active": true, "kinetic_energy": "C 57%, H 42%"}, {"frequency_cm-1": 1485, "symmetry": "Ag", "relative_intensity": null, "raman_active": true, "kinetic_energy": "C 58%, H 42%"}, {"frequency_cm-1": 1527, "symmetry": "Au (∥ b)", "relative_intensity": 1, "raman_active": false, "kinetic_energy": "C 78%, H 22%", "motion": "stretches C–C"}, {"frequency_cm-1": 1527, "symmetry": "Bu (⊥ b)", "relative_intensity": 2, "raman_active": false, "kinetic_energy": "C 78%, H 21%", "motion": "stretches C–C"}, {"frequency_cm-1": 1593, "symmetry": "Bg", "relative_intensity": null, "raman_active": true, "kinetic_energy": "C 94%", "motion": "stretches C–C antisymmetrically"}, {"frequency_cm-1": 1593, "symmetry": "Ag", "relative_intensity": null, "raman_active": true, "kinetic_energy": "C 94%", "motion": "stretches C–C antisymmetrically"}, {"frequency_cm-1": 1620, "symmetry": "Bu (⊥ b)", "relative_intensity": 0, "raman_active": false, "kinetic_energy": "C 85%", "motion": "stretches C–C"}, {"frequency_cm-1": 1623, "symmetry": "Au (∥ b)", "relative_intensity": 0, "raman_active": false, "kinetic_energy": "C 84%, H 16%", "motion": "stretches C–C"}, {"frequency_cm-1": 1631, "symmetry": "Ag", "relative_intensity": null, "raman_active": true, "kinetic_energy": "H 88%", "motion": "bends H₂O groups"}, {"frequency_cm-1": 1632, "symmetry": "Bg", "relative_intensity": null, "raman_active": true, "kinetic_energy": "H 91%", "motion": "bends H₂O groups"}, {"frequency_cm-1": 1634, "symmetry": "Bu (⊥ b)", "relative_intensity": 7, "raman_active": false, "kinetic_energy": "H 90%", "motion": "bends H₂O groups"}, {"frequency_cm-1": 1638, "symmetry": "Bg", "relative_intensity": null, "raman_active": true, "kinetic_energy": "C 89%", "motion": "stretches C–C antisymmetrically"}, {"frequency_cm-1": 1639, "symmetry": "Au (∥ b)", "relative_intensity": 7, "raman_active": false, "kinetic_energy": "H 89%", "motion": "bends H₂O groups"}, {"frequency_cm-1": 1640, "symmetry": "Ag", "relative_intensity": null, "raman_active": true, "kinetic_energy": "C 86%", "motion": "stretches C–C antisymmetrically"}, {"frequency_cm-1": 3191, "symmetry": "Au (∥ b)", "relative_intensity": 0, "raman_active": false, "kinetic_energy": "H 92%", "motion": "stretches C–H"}, {"frequency_cm-1": 3191, "symmetry": "Bu (⊥ b)", "relative_intensity": 0, "raman_active": false, "kinetic_energy": "H 92%", "motion": "stretches C–H"}, {"frequency_cm-1": 3191, "symmetry": "Bg", "relative_intensity": null, "raman_active": true, "kinetic_energy": "H 92%", "motion": "stretches C–H"}, {"frequency_cm-1": 3191, "symmetry": "Ag", "relative_intensity": null, "raman_active": true, "kinetic_energy": "H 92%", "motion": "stretches C–H"}, {"frequency_cm-1": 3206, "symmetry": "Bu (⊥ b)", "relative_intensity": 2, "raman_active": false, "kinetic_energy": "H 92%", "motion": "stretches C–H"}, {"frequency_cm-1": 3207, "symmetry": "Ag", "relative_intensity": null, "raman_active": true, "kinetic_energy": "H 92%", "motion": "stretches C–H"}, {"frequency_cm-1": 3207, "symmetry": "Bg", "relative_intensity": null, "raman_active": true, "kinetic_energy": "H 92%", "motion": "stretches C–H"}, {"frequency_cm-1": 3207, "symmetry": "Au (∥ b)", "relative_intensity": 0, "raman_active": false, "kinetic_energy": "H 92%", "motion": "stretches C–H"}, {"frequency_cm-1": 3218, "symmetry": "Bg", "relative_intensity": null, "raman_active": true, "kinetic_energy": "H 91%", "motion": "stretches C–H"}, {"frequency_cm-1": 3218, "symmetry": "Bu (⊥ b)", "relative_intensity": 0, "raman_active": false, "kinetic_energy": "H 91%", "motion": "stretches C–H"}, {"frequency_cm-1": 3218, "symmetry": "Ag", "relative_intensity": null, "raman_active": true, "kinetic_energy": "H 91%", "motion": "stretches C–H"}, {"frequency_cm-1": 3219, "symmetry": "Au (∥ b)", "relative_intensity": 0, "raman_active": false, "kinetic_energy": "H 91%", "motion": "stretches C–H"}, {"frequency_cm-1": 3549, "symmetry": "Bu (⊥ b)", "relative_intensity": 66, "raman_active": false, "kinetic_energy": "H 95%", "motion": "stretches O–H"}, {"frequency_cm-1": 3550, "symmetry": "Ag", "relative_intensity": null, "raman_active": true, "kinetic_energy": "H 95%", "motion": "stretches O–H"}, {"frequency_cm-1": 3552, "symmetry": "Bg", "relative_intensity": null, "raman_active": true, "kinetic_energy": "H 95%", "motion": "stretches O–H"}, {"frequency_cm-1": 3557, "symmetry": "Au (∥ b)", "relative_intensity": 7, "raman_active": false, "kinetic_energy": "H 95%", "motion": "stretches O–H"}, {"frequency_cm-1": 3623, "symmetry": "Bg", "relative_intensity": null, "raman_active": true, "kinetic_energy": "H 93%", "motion": "stretches O–H antisymmetrically"}, {"frequency_cm-1": 3624, "symmetry": "Ag", "relative_intensity": null, "raman_active": true, "kinetic_energy": "H 93%", "motion": "stretches O–H antisymmetrically"}, {"frequency_cm-1": 3624, "symmetry": "Au (∥ b)", "relative_intensity": 100, "raman_active": false, "kinetic_energy": "H 93%", "motion": "stretches O–H antisymmetrically"}, {"frequency_cm-1": 3624, "symmetry": "Bu (⊥ b)", "relative_intensity": 4, "raman_active": false, "kinetic_energy": "H 93%", "motion": "stretches O–H antisymmetrically"}]}, "ground_state": {"method": "r²SCAN+rVV10", "program": "dft", "energy_above_hull_meV_per_atom": 160, "magnetic_order": "none"}, "notes_on_the_results": {"notes": ["The Born charges, as means over directions and each element's atoms, are 3.08 for Ba, 0.30 for H, −0.12 for C, −1.44 for O and 3.30 for S. A line's dipole needn't follow from the mean Born charges, since their principal values run from −0.01 to 1.00 for H, from −0.36 to 0.21 for C and from −2.61 to −0.92 for O."]}, "run_times": {"this_property": ["r²SCAN+rVV10 finite-difference Γ-point phonons with their ground state (62 atoms, 16 k-points): 22 min on 16 vCPUs (Intel Xeon).", "r²SCAN DFPT permittivity and Born charges with their ground state (62 atoms, 16 k-points, further k-points of its own for the field's response): 53 s on 16 vCPUs (Intel Xeon).", "Together these used 6.0 vCPU-hours."]}}